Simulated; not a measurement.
{"series": "H₂ splitting across Si–N in amorphous films", "what_changes": "the film", "about": "These values are gathered from the members' own records, and the series may have further members that aren't given here. A pair of members is compared in the methods that have both. The methods disagree on it if two put it in opposite orders, each by more than any stated margin, and it's otherwise too close to tell if one is within that margin. Signs are counted likewise. A percentage is null where the mean size is within the margin. Agreement between methods doesn't show that they're right.", "quantities": [{"quantity": "the lowest top over the free gas, in eV", "methods_and_checks": ["Plane-wave PAW DFT in VASP 6.6.1, at Γ, in periodic amorphous cells with no surface, which a learned potential quenched or annealed and DFT relaxed. The learned potential PET-MAD searched the bonds, and r²SCAN+rVV10 repeated a few. The other methods are single points at its structures. A molecule H–Y splits across a bond M–X, to give M–Y and X–H. It reacts, with no second one to help it, and energies have no zero-point term. A top is a path's highest saddle, and its barrier counts from the lowest minimum found before it, inside the film. A lowest value is among the few bonds that DFT repeated, and a typical one is a mean over about three near the potential's median. Energies over the free gas include the strain of making room in a cell of fixed volume, which a surface would spare, and which can outweigh the bonds' own energies in a dense film or for a large molecule. At a metal, Y usually ends among several cations, of which M is only one and needn't be the nearest, so a film's different bonds can give much the same products. In a silicate X may have no second Si, so that the reaction there cuts no bridge between two Si. These reactions missed our thin check against measurements: the lowest energies of reaction were about 1.1 eV (530%) too low, the measured ones lay between our lowest and typical ones, and one of three orders was wrong. In small molecules all four functionals put such tops about 0.2 eV (15%) under CCSD(T)'s, so their agreement doesn't bound the error. A typical value is also unsure by about 0.2 eV (11 to 27%), from the choice of bonds. In films with a metal, a harder search moved values by up to 0.4 eV (about half their size), and a large molecule's typical ones by far more."], "members": [{"member": "amorphous Hf₂Si₂O₅N₂", "note": "M and X stay bonded. The path's stretches weren't all joined by saddles' own descents, so it may have a further hump. The path's own end is only 0.09 eV under its top, so the way on to the products' lowest form may pass higher.", "r²SCAN+rVV10": 1.34, "r²SCAN": 1.48, "rev-vdW-DF2": 1.4, "PBE0-D3(BJ)": 1.24}, {"member": "amorphous SiBCN with 8% H", "note": "Of the 7 bonds studied, the molecule splits at another bond first at 1.", "r²SCAN+rVV10": 0.81, "r²SCAN": 0.9, "rev-vdW-DF2": 0.96, "PBE0-D3(BJ)": 0.71}, {"member": "amorphous SiOCN with 11% H", "r²SCAN+rVV10": 1.77, "r²SCAN": 1.86, "rev-vdW-DF2": 1.76, "PBE0-D3(BJ)": 1.72}, {"member": "amorphous Si₂N₂O", "r²SCAN+rVV10": 1.08, "r²SCAN": 1.18, "rev-vdW-DF2": 1.21, "PBE0-D3(BJ)": 0.97}, {"member": "amorphous Si₃N₄", "r²SCAN+rVV10": 1.5, "r²SCAN": 1.61, "rev-vdW-DF2": 1.58, "PBE0-D3(BJ)": 1.36}, {"member": "amorphous Si₄O₅N₂", "r²SCAN+rVV10": 1.23, "r²SCAN": 1.32, "rev-vdW-DF2": 1.37, "PBE0-D3(BJ)": 1.16}, {"member": "hydrogenated amorphous silicon carbonitride (SiCN:H) with 21% H", "r²SCAN+rVV10": 1.16, "r²SCAN": 1.24, "rev-vdW-DF2": 1.3, "PBE0-D3(BJ)": 0.99}, {"member": "hydrogenated amorphous silicon carbonitride (SiCN:H) with 39% H", "note": "M and X stay bonded.", "r²SCAN+rVV10": 1.57, "r²SCAN": 1.67, "rev-vdW-DF2": 1.54, "PBE0-D3(BJ)": 1.51}, {"member": "hydrogenated amorphous silicon nitride (SiN:H) with 20% H", "note": "M and X stay bonded.", "r²SCAN+rVV10": 1.22, "r²SCAN": 1.33, "rev-vdW-DF2": 1.29, "PBE0-D3(BJ)": 1.1}, {"member": "silicon-rich hydrogenated amorphous silicon nitride (SiN:H) with 13% H", "r²SCAN+rVV10": 1.21, "r²SCAN": 1.3, "rev-vdW-DF2": 1.32, "PBE0-D3(BJ)": 1.07}], "agreement": {"margin": 0.1, "all methods": {"on_each_member's_sign": {"agree": 10, "disagree": 0}, "on_each_pair's_order": {"agree": 32, "disagree": 0, "too_close_to_tell": 13}}, "r²SCAN against r²SCAN+rVV10": {"on_each_member's_sign": {"agree": 10, "disagree": 0}, "on_each_pair's_order": {"agree": 37, "disagree": 0, "too_close_to_tell": 8}, "mean_difference": 0.1, "mean_absolute_difference_as_percent_of_the_mean_size": 7.8, "mean_absolute_difference_in_changes_between_members_as_percent_of_their_mean_size": 5.8}, "rev-vdW-DF2 against r²SCAN+rVV10": {"on_each_member's_sign": {"agree": 10, "disagree": 0}, "on_each_pair's_order": {"agree": 33, "disagree": 0, "too_close_to_tell": 12}, "mean_difference": 0.084, "mean_absolute_difference_as_percent_of_the_mean_size": 7.1, "mean_absolute_difference_in_changes_between_members_as_percent_of_their_mean_size": 23.1}, "PBE0-D3(BJ) against r²SCAN+rVV10": {"on_each_member's_sign": {"agree": 10, "disagree": 0}, "on_each_pair's_order": {"agree": 35, "disagree": 0, "too_close_to_tell": 10}, "mean_difference": -0.106, "mean_absolute_difference_as_percent_of_the_mean_size": 8.2, "mean_absolute_difference_in_changes_between_members_as_percent_of_their_mean_size": 14.5}}}, {"quantity": "the barrier at the bond with the lowest top, in eV", "methods_and_checks": ["Plane-wave PAW DFT in VASP 6.6.1, at Γ, in periodic amorphous cells with no surface, which a learned potential quenched or annealed and DFT relaxed. The learned potential PET-MAD searched the bonds, and r²SCAN+rVV10 repeated a few. The other methods are single points at its structures. A molecule H–Y splits across a bond M–X, to give M–Y and X–H. It reacts, with no second one to help it, and energies have no zero-point term. A top is a path's highest saddle, and its barrier counts from the lowest minimum found before it, inside the film. A lowest value is among the few bonds that DFT repeated, and a typical one is a mean over about three near the potential's median. Energies over the free gas include the strain of making room in a cell of fixed volume, which a surface would spare, and which can outweigh the bonds' own energies in a dense film or for a large molecule. At a metal, Y usually ends among several cations, of which M is only one and needn't be the nearest, so a film's different bonds can give much the same products. In a silicate X may have no second Si, so that the reaction there cuts no bridge between two Si. These reactions missed our thin check against measurements: the lowest energies of reaction were about 1.1 eV (530%) too low, the measured ones lay between our lowest and typical ones, and one of three orders was wrong. In small molecules all four functionals put such tops about 0.2 eV (15%) under CCSD(T)'s, so their agreement doesn't bound the error. A typical value is also unsure by about 0.2 eV (11 to 27%), from the choice of bonds. In films with a metal, a harder search moved values by up to 0.4 eV (about half their size), and a large molecule's typical ones by far more."], "members": [{"member": "amorphous Hf₂Si₂O₅N₂", "note": "M and X stay bonded. The path's stretches weren't all joined by saddles' own descents, so it may have a further hump. The path's own end is only 0.09 eV under its top, so the way on to the products' lowest form may pass higher.", "r²SCAN+rVV10": 1.27, "r²SCAN": 1.28, "rev-vdW-DF2": 1.26, "PBE0-D3(BJ)": 1.22}, {"member": "amorphous SiBCN with 8% H", "note": "Of the 7 bonds studied, the molecule splits at another bond first at 1.", "r²SCAN+rVV10": 0.99, "r²SCAN": 0.96, "rev-vdW-DF2": 1.15, "PBE0-D3(BJ)": 0.9}, {"member": "amorphous SiOCN with 11% H", "r²SCAN+rVV10": 1.89, "r²SCAN": 1.9, "rev-vdW-DF2": 1.9, "PBE0-D3(BJ)": 1.88}, {"member": "amorphous Si₂N₂O", "r²SCAN+rVV10": 0.55, "r²SCAN": 0.54, "rev-vdW-DF2": 0.62, "PBE0-D3(BJ)": 0.54}, {"member": "amorphous Si₃N₄", "r²SCAN+rVV10": 0.65, "r²SCAN": 0.64, "rev-vdW-DF2": 0.69, "PBE0-D3(BJ)": 0.67}, {"member": "amorphous Si₄O₅N₂", "r²SCAN+rVV10": 0.92, "r²SCAN": 0.89, "rev-vdW-DF2": 0.98, "PBE0-D3(BJ)": 0.9}, {"member": "hydrogenated amorphous silicon carbonitride (SiCN:H) with 21% H", "r²SCAN+rVV10": 0.75, "r²SCAN": 0.74, "rev-vdW-DF2": 0.87, "PBE0-D3(BJ)": 0.69}, {"member": "hydrogenated amorphous silicon carbonitride (SiCN:H) with 39% H", "note": "M and X stay bonded.", "r²SCAN+rVV10": 1.68, "r²SCAN": 1.69, "rev-vdW-DF2": 1.66, "PBE0-D3(BJ)": 1.64}, {"member": "hydrogenated amorphous silicon nitride (SiN:H) with 20% H", "note": "M and X stay bonded.", "r²SCAN+rVV10": 1.17, "r²SCAN": 1.16, "rev-vdW-DF2": 1.19, "PBE0-D3(BJ)": 1.11}, {"member": "silicon-rich hydrogenated amorphous silicon nitride (SiN:H) with 13% H", "r²SCAN+rVV10": 1.32, "r²SCAN": 1.31, "rev-vdW-DF2": 1.44, "PBE0-D3(BJ)": 1.23}], "agreement": {"margin": 0.1, "all methods": {"on_each_member's_sign": {"agree": 10, "disagree": 0}, "on_each_pair's_order": {"agree": 39, "disagree": 0, "too_close_to_tell": 6}}, "r²SCAN against r²SCAN+rVV10": {"on_each_member's_sign": {"agree": 10, "disagree": 0}, "on_each_pair's_order": {"agree": 40, "disagree": 0, "too_close_to_tell": 5}, "mean_difference": -0.008, "mean_absolute_difference_as_percent_of_the_mean_size": 1.3, "mean_absolute_difference_in_changes_between_members_as_percent_of_their_mean_size": 3.2}, "rev-vdW-DF2 against r²SCAN+rVV10": {"on_each_member's_sign": {"agree": 10, "disagree": 0}, "on_each_pair's_order": {"agree": 39, "disagree": 0, "too_close_to_tell": 6}, "mean_difference": 0.057, "mean_absolute_difference_as_percent_of_the_mean_size": 5.6, "mean_absolute_difference_in_changes_between_members_as_percent_of_their_mean_size": 13.9}, "PBE0-D3(BJ) against r²SCAN+rVV10": {"on_each_member's_sign": {"agree": 10, "disagree": 0}, "on_each_pair's_order": {"agree": 40, "disagree": 0, "too_close_to_tell": 5}, "mean_difference": -0.041, "mean_absolute_difference_as_percent_of_the_mean_size": 4.0, "mean_absolute_difference_in_changes_between_members_as_percent_of_their_mean_size": 8.3}}}, {"quantity": "the lowest energy of reaction, in eV", "methods_and_checks": ["Plane-wave PAW DFT in VASP 6.6.1, at Γ, in periodic amorphous cells with no surface, which a learned potential quenched or annealed and DFT relaxed. The learned potential PET-MAD searched the bonds, and r²SCAN+rVV10 repeated a few. The other methods are single points at its structures. A molecule H–Y splits across a bond M–X, to give M–Y and X–H. It reacts, with no second one to help it, and energies have no zero-point term. A top is a path's highest saddle, and its barrier counts from the lowest minimum found before it, inside the film. A lowest value is among the few bonds that DFT repeated, and a typical one is a mean over about three near the potential's median. Energies over the free gas include the strain of making room in a cell of fixed volume, which a surface would spare, and which can outweigh the bonds' own energies in a dense film or for a large molecule. At a metal, Y usually ends among several cations, of which M is only one and needn't be the nearest, so a film's different bonds can give much the same products. In a silicate X may have no second Si, so that the reaction there cuts no bridge between two Si. These reactions missed our thin check against measurements: the lowest energies of reaction were about 1.1 eV (530%) too low, the measured ones lay between our lowest and typical ones, and one of three orders was wrong. In small molecules all four functionals put such tops about 0.2 eV (15%) under CCSD(T)'s, so their agreement doesn't bound the error. A typical value is also unsure by about 0.2 eV (11 to 27%), from the choice of bonds. In films with a metal, a harder search moved values by up to 0.4 eV (about half their size), and a large molecule's typical ones by far more."], "members": [{"member": "amorphous Hf₂Si₂O₅N₂", "r²SCAN+rVV10": -1.25, "r²SCAN": -1.14, "rev-vdW-DF2": -1.08, "PBE0-D3(BJ)": -1.36}, {"member": "amorphous SiBCN with 8% H", "r²SCAN+rVV10": -1.77, "r²SCAN": -1.7, "rev-vdW-DF2": -1.52, "PBE0-D3(BJ)": -1.97}, {"member": "amorphous SiOCN with 11% H", "r²SCAN+rVV10": -0.27, "r²SCAN": -0.17, "rev-vdW-DF2": -0.13, "PBE0-D3(BJ)": -0.31}, {"member": "amorphous Si₂N₂O", "r²SCAN+rVV10": -0.72, "r²SCAN": -0.65, "rev-vdW-DF2": -0.43, "PBE0-D3(BJ)": -0.94}, {"member": "amorphous Si₃N₄", "note": "M and X stay bonded.", "r²SCAN+rVV10": -0.38, "r²SCAN": -0.26, "rev-vdW-DF2": -0.24, "PBE0-D3(BJ)": -0.55}, {"member": "amorphous Si₄O₅N₂", "r²SCAN+rVV10": -1.49, "r²SCAN": -1.45, "rev-vdW-DF2": -1.06, "PBE0-D3(BJ)": -1.71}, {"member": "hydrogenated amorphous silicon carbonitride (SiCN:H) with 21% H", "r²SCAN+rVV10": -0.89, "r²SCAN": -0.78, "rev-vdW-DF2": -0.73, "PBE0-D3(BJ)": -1.03}, {"member": "hydrogenated amorphous silicon carbonitride (SiCN:H) with 39% H", "r²SCAN+rVV10": -0.79, "r²SCAN": -0.72, "rev-vdW-DF2": -0.67, "PBE0-D3(BJ)": -0.9}, {"member": "hydrogenated amorphous silicon nitride (SiN:H) with 20% H", "r²SCAN+rVV10": -0.69, "r²SCAN": -0.6, "rev-vdW-DF2": -0.53, "PBE0-D3(BJ)": -0.91}, {"member": "silicon-rich hydrogenated amorphous silicon nitride (SiN:H) with 13% H", "r²SCAN+rVV10": -0.72, "r²SCAN": -0.64, "rev-vdW-DF2": -0.52, "PBE0-D3(BJ)": -0.95}], "agreement": {"margin": 0.1, "all methods": {"on_each_member's_sign": {"agree": 10, "disagree": 0}, "on_each_pair's_order": {"agree": 34, "disagree": 0, "too_close_to_tell": 11}}, "r²SCAN against r²SCAN+rVV10": {"on_each_member's_sign": {"agree": 10, "disagree": 0}, "on_each_pair's_order": {"agree": 37, "disagree": 0, "too_close_to_tell": 8}, "mean_difference": 0.086, "mean_absolute_difference_as_percent_of_the_mean_size": 9.6, "mean_absolute_difference_in_changes_between_members_as_percent_of_their_mean_size": 5.3}, "rev-vdW-DF2 against r²SCAN+rVV10": {"on_each_member's_sign": {"agree": 10, "disagree": 0}, "on_each_pair's_order": {"agree": 37, "disagree": 0, "too_close_to_tell": 8}, "mean_difference": 0.206, "mean_absolute_difference_as_percent_of_the_mean_size": 23.0, "mean_absolute_difference_in_changes_between_members_as_percent_of_their_mean_size": 18.3}, "PBE0-D3(BJ) against r²SCAN+rVV10": {"on_each_member's_sign": {"agree": 10, "disagree": 0}, "on_each_pair's_order": {"agree": 36, "disagree": 0, "too_close_to_tell": 9}, "mean_difference": -0.166, "mean_absolute_difference_as_percent_of_the_mean_size": 18.5, "mean_absolute_difference_in_changes_between_members_as_percent_of_their_mean_size": 13.4}}}, {"quantity": "a typical top over the free gas, in eV", "methods_and_checks": ["Plane-wave PAW DFT in VASP 6.6.1, at Γ, in periodic amorphous cells with no surface, which a learned potential quenched or annealed and DFT relaxed. The learned potential PET-MAD searched the bonds, and r²SCAN+rVV10 repeated a few. The other methods are single points at its structures. A molecule H–Y splits across a bond M–X, to give M–Y and X–H. It reacts, with no second one to help it, and energies have no zero-point term. A top is a path's highest saddle, and its barrier counts from the lowest minimum found before it, inside the film. A lowest value is among the few bonds that DFT repeated, and a typical one is a mean over about three near the potential's median. Energies over the free gas include the strain of making room in a cell of fixed volume, which a surface would spare, and which can outweigh the bonds' own energies in a dense film or for a large molecule. At a metal, Y usually ends among several cations, of which M is only one and needn't be the nearest, so a film's different bonds can give much the same products. In a silicate X may have no second Si, so that the reaction there cuts no bridge between two Si. These reactions missed our thin check against measurements: the lowest energies of reaction were about 1.1 eV (530%) too low, the measured ones lay between our lowest and typical ones, and one of three orders was wrong. In small molecules all four functionals put such tops about 0.2 eV (15%) under CCSD(T)'s, so their agreement doesn't bound the error. A typical value is also unsure by about 0.2 eV (11 to 27%), from the choice of bonds. In films with a metal, a harder search moved values by up to 0.4 eV (about half their size), and a large molecule's typical ones by far more."], "members": [{"member": "amorphous Hf₂Si₂O₅N₂", "note": "It's over 3 bonds. The potential found a path of this reaction's own at only 15 of 24 random bonds. M and X stay bonded at 3 of them. A doubt at one of them: The path's own end is only 0.15 eV under its top, so the way on to the products' lowest form may pass higher.", "r²SCAN+rVV10": 2.65, "r²SCAN": 2.78, "rev-vdW-DF2": 2.58, "PBE0-D3(BJ)": 2.61}, {"member": "amorphous SiBCN with 8% H", "note": "It's over 3 bonds. The potential found a path of this reaction's own at only 12 of 24 random bonds. M and X stay bonded at 3 of them.", "r²SCAN+rVV10": 2.63, "r²SCAN": 2.74, "rev-vdW-DF2": 2.6, "PBE0-D3(BJ)": 2.47}, {"member": "amorphous SiOCN with 11% H", "note": "It's over 3 bonds. M and X stay bonded at 3 of them. A doubt at one of them: The path's own end is only 0.12 eV under its top, so the way on to the products' lowest form may pass higher.", "r²SCAN+rVV10": 2.62, "r²SCAN": 2.72, "rev-vdW-DF2": 2.57, "PBE0-D3(BJ)": 2.51}, {"member": "amorphous Si₂N₂O", "note": "It's over 3 bonds. M and X stay bonded at 2 of them.", "r²SCAN+rVV10": 2.82, "r²SCAN": 2.95, "rev-vdW-DF2": 2.76, "PBE0-D3(BJ)": 2.7}, {"member": "amorphous Si₃N₄", "note": "It's over 3 bonds. The potential found a path of this reaction's own at only 15 of 24 random bonds. M and X stay bonded at 3 of them.", "r²SCAN+rVV10": 2.34, "r²SCAN": 2.46, "rev-vdW-DF2": 2.33, "PBE0-D3(BJ)": 2.17}, {"member": "amorphous Si₄O₅N₂", "note": "It's over 3 bonds. M and X stay bonded at 2 of them. A doubt at one of them: The path's own end is only 0.02 eV under its top, so the way on to the products' lowest form may pass higher.", "r²SCAN+rVV10": 2.64, "r²SCAN": 2.75, "rev-vdW-DF2": 2.6, "PBE0-D3(BJ)": 2.55}, {"member": "hydrogenated amorphous silicon carbonitride (SiCN:H) with 21% H", "note": "It's over 3 bonds. The potential found a path of this reaction's own at only 15 of 24 random bonds. M and X stay bonded at 1 of them.", "r²SCAN+rVV10": 2.44, "r²SCAN": 2.54, "rev-vdW-DF2": 2.42, "PBE0-D3(BJ)": 2.3}, {"member": "hydrogenated amorphous silicon carbonitride (SiCN:H) with 39% H", "note": "It's over 3 bonds. A doubt at one of them: The path's stretches weren't all joined by saddles' own descents, so it may have a further hump.", "r²SCAN+rVV10": 2.37, "r²SCAN": 2.47, "rev-vdW-DF2": 2.31, "PBE0-D3(BJ)": 2.29}, {"member": "hydrogenated amorphous silicon nitride (SiN:H) with 20% H", "note": "It's over 3 bonds. M and X stay bonded at 2 of them.", "r²SCAN+rVV10": 2.51, "r²SCAN": 2.61, "rev-vdW-DF2": 2.52, "PBE0-D3(BJ)": 2.36}, {"member": "silicon-rich hydrogenated amorphous silicon nitride (SiN:H) with 13% H", "note": "It's over 3 bonds. M and X stay bonded at 1 of them. A doubt at one of them: The path's stretches weren't all joined by saddles' own descents, so it may have a further hump.", "r²SCAN+rVV10": 2.47, "r²SCAN": 2.59, "rev-vdW-DF2": 2.42, "PBE0-D3(BJ)": 2.39}], "agreement": {"margin": 0.1, "all methods": {"on_each_member's_sign": {"agree": 10, "disagree": 0}, "on_each_pair's_order": {"agree": 24, "disagree": 0, "too_close_to_tell": 21}}, "r²SCAN against r²SCAN+rVV10": {"on_each_member's_sign": {"agree": 10, "disagree": 0}, "on_each_pair's_order": {"agree": 32, "disagree": 0, "too_close_to_tell": 13}, "mean_difference": 0.112, "mean_absolute_difference_as_percent_of_the_mean_size": 4.4, "mean_absolute_difference_in_changes_between_members_as_percent_of_their_mean_size": 8.1}, "rev-vdW-DF2 against r²SCAN+rVV10": {"on_each_member's_sign": {"agree": 10, "disagree": 0}, "on_each_pair's_order": {"agree": 27, "disagree": 0, "too_close_to_tell": 18}, "mean_difference": -0.038, "mean_absolute_difference_as_percent_of_the_mean_size": 1.6, "mean_absolute_difference_in_changes_between_members_as_percent_of_their_mean_size": 17.0}, "PBE0-D3(BJ) against r²SCAN+rVV10": {"on_each_member's_sign": {"agree": 10, "disagree": 0}, "on_each_pair's_order": {"agree": 29, "disagree": 0, "too_close_to_tell": 16}, "mean_difference": -0.114, "mean_absolute_difference_as_percent_of_the_mean_size": 4.5, "mean_absolute_difference_in_changes_between_members_as_percent_of_their_mean_size": 28.5}}}, {"quantity": "a typical barrier, in eV", "methods_and_checks": ["Plane-wave PAW DFT in VASP 6.6.1, at Γ, in periodic amorphous cells with no surface, which a learned potential quenched or annealed and DFT relaxed. The learned potential PET-MAD searched the bonds, and r²SCAN+rVV10 repeated a few. The other methods are single points at its structures. A molecule H–Y splits across a bond M–X, to give M–Y and X–H. It reacts, with no second one to help it, and energies have no zero-point term. A top is a path's highest saddle, and its barrier counts from the lowest minimum found before it, inside the film. A lowest value is among the few bonds that DFT repeated, and a typical one is a mean over about three near the potential's median. Energies over the free gas include the strain of making room in a cell of fixed volume, which a surface would spare, and which can outweigh the bonds' own energies in a dense film or for a large molecule. At a metal, Y usually ends among several cations, of which M is only one and needn't be the nearest, so a film's different bonds can give much the same products. In a silicate X may have no second Si, so that the reaction there cuts no bridge between two Si. These reactions missed our thin check against measurements: the lowest energies of reaction were about 1.1 eV (530%) too low, the measured ones lay between our lowest and typical ones, and one of three orders was wrong. In small molecules all four functionals put such tops about 0.2 eV (15%) under CCSD(T)'s, so their agreement doesn't bound the error. A typical value is also unsure by about 0.2 eV (11 to 27%), from the choice of bonds. In films with a metal, a harder search moved values by up to 0.4 eV (about half their size), and a large molecule's typical ones by far more."], "members": [{"member": "amorphous Hf₂Si₂O₅N₂", "note": "It's over 3 bonds. The potential found a path of this reaction's own at only 15 of 24 random bonds. M and X stay bonded at 3 of them. A doubt at one of them: The path's own end is only 0.15 eV under its top, so the way on to the products' lowest form may pass higher.", "r²SCAN+rVV10": 2.52, "r²SCAN": 2.53, "rev-vdW-DF2": 2.42, "PBE0-D3(BJ)": 2.52}, {"member": "amorphous SiBCN with 8% H", "note": "It's over 3 bonds. The potential found a path of this reaction's own at only 12 of 24 random bonds. M and X stay bonded at 3 of them.", "r²SCAN+rVV10": 2.7, "r²SCAN": 2.7, "rev-vdW-DF2": 2.66, "PBE0-D3(BJ)": 2.57}, {"member": "amorphous SiOCN with 11% H", "note": "It's over 3 bonds. M and X stay bonded at 3 of them. A doubt at one of them: The path's own end is only 0.12 eV under its top, so the way on to the products' lowest form may pass higher.", "r²SCAN+rVV10": 2.17, "r²SCAN": 2.17, "rev-vdW-DF2": 2.11, "PBE0-D3(BJ)": 2.12}, {"member": "amorphous Si₂N₂O", "note": "It's over 3 bonds. M and X stay bonded at 2 of them.", "r²SCAN+rVV10": 2.27, "r²SCAN": 2.28, "rev-vdW-DF2": 2.2, "PBE0-D3(BJ)": 2.24}, {"member": "amorphous Si₃N₄", "note": "It's over 3 bonds. The potential found a path of this reaction's own at only 15 of 24 random bonds. M and X stay bonded at 3 of them.", "r²SCAN+rVV10": 1.37, "r²SCAN": 1.37, "rev-vdW-DF2": 1.35, "PBE0-D3(BJ)": 1.37}, {"member": "amorphous Si₄O₅N₂", "note": "It's over 3 bonds. M and X stay bonded at 2 of them. A doubt at one of them: The path's own end is only 0.02 eV under its top, so the way on to the products' lowest form may pass higher.", "r²SCAN+rVV10": 2.7, "r²SCAN": 2.71, "rev-vdW-DF2": 2.63, "PBE0-D3(BJ)": 2.63}, {"member": "hydrogenated amorphous silicon carbonitride (SiCN:H) with 21% H", "note": "It's over 3 bonds. The potential found a path of this reaction's own at only 15 of 24 random bonds. M and X stay bonded at 1 of them.", "r²SCAN+rVV10": 1.73, "r²SCAN": 1.73, "rev-vdW-DF2": 1.7, "PBE0-D3(BJ)": 1.72}, {"member": "hydrogenated amorphous silicon carbonitride (SiCN:H) with 39% H", "note": "It's over 3 bonds. A doubt at one of them: The path's stretches weren't all joined by saddles' own descents, so it may have a further hump.", "r²SCAN+rVV10": 2.44, "r²SCAN": 2.45, "rev-vdW-DF2": 2.38, "PBE0-D3(BJ)": 2.38}, {"member": "hydrogenated amorphous silicon nitride (SiN:H) with 20% H", "note": "It's over 3 bonds. M and X stay bonded at 2 of them.", "r²SCAN+rVV10": 2.32, "r²SCAN": 2.32, "rev-vdW-DF2": 2.29, "PBE0-D3(BJ)": 2.25}, {"member": "silicon-rich hydrogenated amorphous silicon nitride (SiN:H) with 13% H", "note": "It's over 3 bonds. M and X stay bonded at 1 of them. A doubt at one of them: The path's stretches weren't all joined by saddles' own descents, so it may have a further hump.", "r²SCAN+rVV10": 2.35, "r²SCAN": 2.35, "rev-vdW-DF2": 2.29, "PBE0-D3(BJ)": 2.34}], "agreement": {"margin": 0.1, "all methods": {"on_each_member's_sign": {"agree": 10, "disagree": 0}, "on_each_pair's_order": {"agree": 36, "disagree": 0, "too_close_to_tell": 9}}, "r²SCAN against r²SCAN+rVV10": {"on_each_member's_sign": {"agree": 10, "disagree": 0}, "on_each_pair's_order": {"agree": 38, "disagree": 0, "too_close_to_tell": 7}, "mean_difference": 0.004, "mean_absolute_difference_as_percent_of_the_mean_size": 0.2, "mean_absolute_difference_in_changes_between_members_as_percent_of_their_mean_size": 1.1}, "rev-vdW-DF2 against r²SCAN+rVV10": {"on_each_member's_sign": {"agree": 10, "disagree": 0}, "on_each_pair's_order": {"agree": 37, "disagree": 0, "too_close_to_tell": 8}, "mean_difference": -0.054, "mean_absolute_difference_as_percent_of_the_mean_size": 2.4, "mean_absolute_difference_in_changes_between_members_as_percent_of_their_mean_size": 6.0}, "PBE0-D3(BJ) against r²SCAN+rVV10": {"on_each_member's_sign": {"agree": 10, "disagree": 0}, "on_each_pair's_order": {"agree": 37, "disagree": 0, "too_close_to_tell": 8}, "mean_difference": -0.043, "mean_absolute_difference_as_percent_of_the_mean_size": 1.9, "mean_absolute_difference_in_changes_between_members_as_percent_of_their_mean_size": 10.1}}}, {"quantity": "a typical energy of reaction, in eV", "methods_and_checks": ["Plane-wave PAW DFT in VASP 6.6.1, at Γ, in periodic amorphous cells with no surface, which a learned potential quenched or annealed and DFT relaxed. The learned potential PET-MAD searched the bonds, and r²SCAN+rVV10 repeated a few. The other methods are single points at its structures. A molecule H–Y splits across a bond M–X, to give M–Y and X–H. It reacts, with no second one to help it, and energies have no zero-point term. A top is a path's highest saddle, and its barrier counts from the lowest minimum found before it, inside the film. A lowest value is among the few bonds that DFT repeated, and a typical one is a mean over about three near the potential's median. Energies over the free gas include the strain of making room in a cell of fixed volume, which a surface would spare, and which can outweigh the bonds' own energies in a dense film or for a large molecule. At a metal, Y usually ends among several cations, of which M is only one and needn't be the nearest, so a film's different bonds can give much the same products. In a silicate X may have no second Si, so that the reaction there cuts no bridge between two Si. These reactions missed our thin check against measurements: the lowest energies of reaction were about 1.1 eV (530%) too low, the measured ones lay between our lowest and typical ones, and one of three orders was wrong. In small molecules all four functionals put such tops about 0.2 eV (15%) under CCSD(T)'s, so their agreement doesn't bound the error. A typical value is also unsure by about 0.2 eV (11 to 27%), from the choice of bonds. In films with a metal, a harder search moved values by up to 0.4 eV (about half their size), and a large molecule's typical ones by far more."], "members": [{"member": "amorphous Hf₂Si₂O₅N₂", "note": "It's over 3 bonds. The potential found a path of this reaction's own at only 15 of 24 random bonds. M and X stay bonded at 3 of them.", "r²SCAN+rVV10": 1.33, "r²SCAN": 1.47, "rev-vdW-DF2": 1.24, "PBE0-D3(BJ)": 1.26}, {"member": "amorphous SiBCN with 8% H", "note": "It's over 3 bonds. The potential found a path of this reaction's own at only 12 of 24 random bonds. M and X stay bonded at 3 of them.", "r²SCAN+rVV10": 1.5, "r²SCAN": 1.6, "rev-vdW-DF2": 1.47, "PBE0-D3(BJ)": 1.23}, {"member": "amorphous SiOCN with 11% H", "note": "It's over 3 bonds. M and X stay bonded at 3 of them.", "r²SCAN+rVV10": 1.74, "r²SCAN": 1.84, "rev-vdW-DF2": 1.71, "PBE0-D3(BJ)": 1.59}, {"member": "amorphous Si₂N₂O", "note": "It's over 3 bonds. M and X stay bonded at 2 of them.", "r²SCAN+rVV10": 1.85, "r²SCAN": 1.97, "rev-vdW-DF2": 1.82, "PBE0-D3(BJ)": 1.68}, {"member": "amorphous Si₃N₄", "note": "It's over 3 bonds. The potential found a path of this reaction's own at only 15 of 24 random bonds. M and X stay bonded at 3 of them.", "r²SCAN+rVV10": 1.25, "r²SCAN": 1.37, "rev-vdW-DF2": 1.25, "PBE0-D3(BJ)": 1.03}, {"member": "amorphous Si₄O₅N₂", "note": "It's over 3 bonds. M and X stay bonded at 2 of them.", "r²SCAN+rVV10": 1.42, "r²SCAN": 1.52, "rev-vdW-DF2": 1.41, "PBE0-D3(BJ)": 1.31}, {"member": "hydrogenated amorphous silicon carbonitride (SiCN:H) with 21% H", "note": "It's over 3 bonds. The potential found a path of this reaction's own at only 15 of 24 random bonds. M and X stay bonded at 1 of them.", "r²SCAN+rVV10": 1.36, "r²SCAN": 1.44, "rev-vdW-DF2": 1.47, "PBE0-D3(BJ)": 1.11}, {"member": "hydrogenated amorphous silicon carbonitride (SiCN:H) with 39% H", "note": "It's over 3 bonds.", "r²SCAN+rVV10": 1.13, "r²SCAN": 1.21, "rev-vdW-DF2": 1.16, "PBE0-D3(BJ)": 1.04}, {"member": "hydrogenated amorphous silicon nitride (SiN:H) with 20% H", "note": "It's over 3 bonds. M and X stay bonded at 2 of them.", "r²SCAN+rVV10": 1.69, "r²SCAN": 1.79, "rev-vdW-DF2": 1.75, "PBE0-D3(BJ)": 1.46}, {"member": "silicon-rich hydrogenated amorphous silicon nitride (SiN:H) with 13% H", "note": "It's over 3 bonds. M and X stay bonded at 1 of them.", "r²SCAN+rVV10": 1.11, "r²SCAN": 1.21, "rev-vdW-DF2": 1.12, "PBE0-D3(BJ)": 0.95}], "agreement": {"margin": 0.1, "all methods": {"on_each_member's_sign": {"agree": 10, "disagree": 0}, "on_each_pair's_order": {"agree": 29, "disagree": 1, "too_close_to_tell": 15}}, "r²SCAN against r²SCAN+rVV10": {"on_each_member's_sign": {"agree": 10, "disagree": 0}, "on_each_pair's_order": {"agree": 37, "disagree": 0, "too_close_to_tell": 8}, "mean_difference": 0.104, "mean_absolute_difference_as_percent_of_the_mean_size": 7.2, "mean_absolute_difference_in_changes_between_members_as_percent_of_their_mean_size": 6.7}, "rev-vdW-DF2 against r²SCAN+rVV10": {"on_each_member's_sign": {"agree": 10, "disagree": 0}, "on_each_pair's_order": {"agree": 34, "disagree": 0, "too_close_to_tell": 11}, "mean_difference": 0.002, "mean_absolute_difference_as_percent_of_the_mean_size": 2.8, "mean_absolute_difference_in_changes_between_members_as_percent_of_their_mean_size": 20.9}, "PBE0-D3(BJ) against r²SCAN+rVV10": {"on_each_member's_sign": {"agree": 10, "disagree": 0}, "on_each_pair's_order": {"agree": 32, "disagree": 0, "too_close_to_tell": 13}, "mean_difference": -0.172, "mean_absolute_difference_as_percent_of_the_mean_size": 12.0, "mean_absolute_difference_in_changes_between_members_as_percent_of_their_mean_size": 27.3}}}]}